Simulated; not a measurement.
{"series": "On the (111) face of a bixbyite oxide, Hhfac hands one hfac to a metal atom, while the rest of it bonds to an O atom", "what_changes": "the compound", "about": "These values are gathered from the members' own records, and the series may have further members that aren't given here. A pair of members is compared in the methods that have both. The methods disagree on it if two put it in opposite orders, each by more than any stated margin, and it's otherwise too close to tell if one is within that margin. Signs are counted likewise. A percentage is null where the mean size is within the margin. Agreement between methods doesn't show that they're right.", "quantities": [{"quantity": "the reaction energy, in eV", "methods_and_checks": ["A model of a step in thermal atomic layer etching. Materials and reagents are varied systematically, so this pair needn't be a known or workable etch. A star marks what is bound to the surface. Each gas is the one written molecule, though some would condense or form dimers, as those of Al and Ga do strongly. Plane-wave PAW DFT on slabs in the DFT code, with no zero-point terms. A learned potential proposed the structures, r²SCAN+rVV10 converged them, and any other method is a single point on those. This sort of step hasn't been checked against measurements on surfaces. RPBE has no dispersion term, so can put a state that dispersion binds, as it does a large adsorbed molecule, far too high. The methods' agreement is therefore also counted without it. A search with twice the effort and another seed led DFT to a highest saddle or a product over 0.1 eV lower in 8 of 28 repeated cases (by up to 1.19 eV), and to another sort of outcome in 3. On bare oxides alone, it found a lower one in 4 of 7."], "members": [{"member": "In₂O₃", "note": "O* + Hhfac → O–H* + hfac*. hfac is hexafluoroacetylacetonate. It's to the lowest product that was found, and not the path's own. In that product the ligand is mainly on another metal atom than the reacting one.", "r²SCAN+rVV10": -3.06, "HSE06-D3(BJ)": -2.84, "rev-vdW-DF2": -2.4, "RPBE": -1.01, "ωB97M-V": -3.14}, {"member": "Y₂O₃", "note": "O* + Hhfac → O–H* + hfac*. hfac is hexafluoroacetylacetonate. It's to the lowest product that was found, and not the path's own. In that product the ligand is mainly on another metal atom than the reacting one.", "r²SCAN+rVV10": -3.97, "HSE06-D3(BJ)": -3.88, "rev-vdW-DF2": -3.48, "RPBE": -2.2, "ωB97M-V": -4.12}], "agreement": {"margin": 0.03, "all methods but RPBE": {"on_each_member's_sign": {"agree": 2, "disagree": 0}, "on_each_pair's_order": {"agree": 1, "disagree": 0}}, "all methods": {"on_each_member's_sign": {"agree": 2, "disagree": 0}, "on_each_pair's_order": {"agree": 1, "disagree": 0}}, "HSE06-D3(BJ) against r²SCAN+rVV10": {"on_each_member's_sign": {"agree": 2, "disagree": 0}, "on_each_pair's_order": {"agree": 1, "disagree": 0}, "mean_difference": 0.155, "mean_absolute_difference_as_percent_of_the_mean_size": 4.4, "mean_absolute_difference_in_changes_between_members_as_percent_of_their_mean_size": 14.3}, "rev-vdW-DF2 against r²SCAN+rVV10": {"on_each_member's_sign": {"agree": 2, "disagree": 0}, "on_each_pair's_order": {"agree": 1, "disagree": 0}, "mean_difference": 0.575, "mean_absolute_difference_as_percent_of_the_mean_size": 16.4, "mean_absolute_difference_in_changes_between_members_as_percent_of_their_mean_size": 18.7}, "ωB97M-V against r²SCAN+rVV10": {"on_each_member's_sign": {"agree": 2, "disagree": 0}, "on_each_pair's_order": {"agree": 1, "disagree": 0}, "mean_difference": -0.115, "mean_absolute_difference_as_percent_of_the_mean_size": 3.3, "mean_absolute_difference_in_changes_between_members_as_percent_of_their_mean_size": 7.7}, "RPBE against r²SCAN+rVV10": {"on_each_member's_sign": {"agree": 2, "disagree": 0}, "on_each_pair's_order": {"agree": 1, "disagree": 0}, "mean_difference": 1.91, "mean_absolute_difference_as_percent_of_the_mean_size": 54.3, "mean_absolute_difference_in_changes_between_members_as_percent_of_their_mean_size": 30.8}}}]}